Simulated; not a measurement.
{"series": "CH3CO* → CH3C* + O* on Rh(111)", "what_changes": "the layer that covers the face", "about": "These values are gathered from the members' own records, and the series may have further members that aren't given here. A pair of members is compared in the methods that have both. The methods disagree on it if two put it in opposite orders, each by more than any stated margin, and it's otherwise too close to tell if one is within that margin. Signs are counted likewise. A percentage is null where the mean size is within the margin. Agreement between methods doesn't show that they're right.", "quantities": [{"quantity": "the top above the reactants, in eV", "methods_and_checks": ["Plane-wave PAW DFT. rev-vdW-DF2 made the structures and vibrations, from starts that learned potentials proposed, and r²SCAN+rVV10, optB88-vdW and RPBE are single points on those structures. optB88-vdW is close kin to rev-vdW-DF2, so their agreement shows little. RPBE has no dispersion, so it binds large fragments too weakly, to the slab and to each other. A star marks what is adsorbed. Energies are electronic, with no zero-point energy unless they say so. PET-MAD ran with D3 dispersion. A covered cell keeps its whole layer, and no barrier to getting through that is counted. Against 15 barriers of small molecules on Ru, Rh, Ir and NiAl, derived from measurements (three are those of functionals that match molecular beams, one of them RPBE), the mean absolute error was 0.41 eV (46% of the mean size) in rev-vdW-DF2, 0.50 (55%) in r²SCAN+rVV10, 0.35 (39%) in optB88-vdW and 0.16 (18%) in RPBE. On average rev-vdW-DF2 put the 7 from the gas 0.56 eV (77%) too low, the 5 splittings on the surface 0.29 eV (31%) too low and the 3 recombinations 0.28 eV (22%) too high. In rev-vdW-DF2, 29 differences between them of over 0.2 eV (0.87 on average) were 58% off, and 86% had the right sign. So rev-vdW-DF2 missed our pass mark (0.2 eV and 25%, with differences under 50% off and 85% right in sign). RPBE met it. Trends between faces are barely tested. No measured case had a halogen, a precursor or a large ligand, or was on Mo or a silicide. That check is of clean faces. Among spectators only two values were checked, water's binding among O on Ru and CO's barrier to burning among O on Rh (with 0.44 of a layer, against the measured 0.5), and the mean absolute error was 0.18 eV (20% of the mean size) in rev-vdW-DF2, 0.33 (37%) in r²SCAN+rVV10, 0.18 (21%) in optB88-vdW and 0.27 (30%) in RPBE. These are too few for a pass."], "members": [{"member": "none", "rev-vdW-DF2": 1.3, "r²SCAN+rVV10": 1.33, "optB88-vdW": 1.36, "RPBE": 1.49}, {"member": "CH3C*, 6 in the cell, or 6.0 a nm²", "rev-vdW-DF2": 1.68, "r²SCAN+rVV10": 1.76, "optB88-vdW": 1.77, "RPBE": 1.91}], "agreement": {"margin": 0.05, "all methods but RPBE": {"on_each_member's_sign": {"agree": 2, "disagree": 0}, "on_each_pair's_order": {"agree": 1, "disagree": 0}}, "all methods": {"on_each_member's_sign": {"agree": 2, "disagree": 0}, "on_each_pair's_order": {"agree": 1, "disagree": 0}}, "r²SCAN+rVV10 against rev-vdW-DF2": {"on_each_member's_sign": {"agree": 2, "disagree": 0}, "on_each_pair's_order": {"agree": 1, "disagree": 0}, "mean_difference": 0.055, "mean_absolute_difference_as_percent_of_the_mean_size": 3.7, "mean_absolute_difference_in_changes_between_members_as_percent_of_their_mean_size": 13.2}, "optB88-vdW against rev-vdW-DF2": {"on_each_member's_sign": {"agree": 2, "disagree": 0}, "on_each_pair's_order": {"agree": 1, "disagree": 0}, "mean_difference": 0.075, "mean_absolute_difference_as_percent_of_the_mean_size": 5.0, "mean_absolute_difference_in_changes_between_members_as_percent_of_their_mean_size": 7.9}, "RPBE against rev-vdW-DF2": {"on_each_member's_sign": {"agree": 2, "disagree": 0}, "on_each_pair's_order": {"agree": 1, "disagree": 0}, "mean_difference": 0.21, "mean_absolute_difference_as_percent_of_the_mean_size": 14.1, "mean_absolute_difference_in_changes_between_members_as_percent_of_their_mean_size": 10.5}}}]}